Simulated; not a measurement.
{"formula": "AcTeF", "space_group": "P6_3/mmc", "property": "band gap", "method": {"name": "HSE06, without phonons or spin–orbit coupling, but for the values that name the coupling", "program": "dft", "known_error": "In our tests on 150 semiconductors to which it gave 1 to 4 eV, HSE06 missed the measured gap by 0.3 eV on average, and was up to about 1 eV too narrow in ionic ones."}, "notes": ["The change that spin–orbit coupling makes to the gap is from HSE06 made self-consistent with it.", "In our tests on 16 gaps under 4 eV, HSE06 with the coupling was 0.2 eV narrower than measured on average, and it can be 1 eV narrower in an ionic crystal."], "values": {"band_gap_eV": 2.06, "gap_type": "direct", "valence_top_at": "Γ", "conduction_bottom_at": "Γ", "least_direct_gap_eV": 2.06, "band_gap_with_spin_orbit_eV": 1.73, "least_direct_gap_with_spin_orbit_eV": 1.73}, "structure": {"cell": {"a": 4.44, "c": 9.213}, "sites": [["Ac", "2c", "1/3", "2/3", 0.25], ["Te", "2a", 0, 0, 0], ["F", "2d", "1/3", "2/3", 0.75]], "relaxed_in": "r²SCAN+rVV10", "starting_structure": "a calculated one from the Alexandria database"}, "ground_state": {"method": "r²SCAN+rVV10", "program": "dft", "energy_above_hull_meV_per_atom": 0, "band_gap_eV": 1.71, "band_gap_with_spin_orbit_eV": 1.41, "magnetic_order": "none"}, "run_times": {"this_property": ["HSE06 single point with band energies (6 atoms, 75 k-points, bands at 1 k-point): 24 s on 16 vCPUs (Intel Xeon).", "HSE06 single point (6 atoms, 32 k-points): 8 s on 16 vCPUs (Intel Xeon).", "HSE06+SOC single point (6 atoms, 32 k-points): 18 min on 16 vCPUs (Intel Xeon).", "Together these used 5.0 vCPU-hours."]}}